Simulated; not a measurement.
{"series": "the reactions of one O vacancy (at O161, a vacancy of O) in a stack of SiO₂ on strained Si₀.₇₅Ge₀.₂₅(110), by the reagent", "what_changes": "the reagent", "about": "These values are gathered from the members' own records, and the series may have further members that aren't given here. A pair of members is compared in the methods that have both. The methods disagree on it if two put it in opposite orders, each by more than any stated margin, and it's otherwise too close to tell if one is within that margin. Signs are counted likewise. A percentage is null where the mean size is within the margin. Agreement between methods doesn't show that they're right.", "quantities": [{"quantity": "the barrier from the start, in eV", "methods_and_checks": [{"for": ["H that leaves"], "about": "Plane-wave PAW DFT, with waves that fade out about a cutoff of 510 eV and end at 561, the one k-point (¼, ¼, ¼) and 0.01 eV of Gaussian smearing. A learned potential proposed each route, and r²SCAN and HSE06 each relaxed its ends and its elastic band, unless a member's note says otherwise. The other hybrids are single points on HSE06's path, and the other functionals on r²SCAN's. Each member has its own lowest route, so the partner atoms can differ, as well as what the series changes. A route has a start and an end. Each is this route's own local minimum, with the reactants or the products side by side, and their lowest form can lie well under it. Against 10 measured activation energies of H₂'s reaction with dangling bonds and of the H's loss, with zero-point terms, HSE06 was 0.35 eV off on average (16% of their size). That missed our marks, but beat predicting no change between like cases. The others' mean misses were: HISS 0.36 eV (17%), r²SCAN 0.39 eV (18%). At the Si and Ge of a channel, its barriers counted from H₂ in the gas were on average 0.33 eV too low (21%), and its energies to free an H atom 0.48 eV too high (18%). Some of the measured barriers count from H₂ dissolved in the oxide, which could move that first error by 0.1 eV (6%) either way. Those are all in Si, SiGe, SiC or SiO₂, and no other material's, passivant's or step's energy was checked."}, {"for": ["H₂", "H₂O"], "about": "Plane-wave PAW DFT, with waves that fade out about a cutoff of 510 eV and end at 561, the one k-point (¼, ¼, ¼) and 0.01 eV of Gaussian smearing. A learned potential proposed each route, and r²SCAN and HSE06 each relaxed its ends and its elastic band, unless a member's note says otherwise. The other hybrids are single points on HSE06's path, and the other functionals on r²SCAN's. Each member has its own lowest route, so the partner atoms can differ, as well as what the series changes. A route has a start and an end. Each is this route's own local minimum, with the reactants or the products side by side, and their lowest form can lie well under it. A site alone was relaxed once from the clean stack's structure, with no search for lower forms. Against 10 measured activation energies of H₂'s reaction with dangling bonds and of the H's loss, with zero-point terms, HSE06 was 0.35 eV off on average (16% of their size). That missed our marks, but beat predicting no change between like cases. The others' mean misses were: HISS 0.36 eV (17%), r²SCAN 0.39 eV (18%). At the Si and Ge of a channel, its barriers counted from H₂ in the gas were on average 0.33 eV too low (21%), and its energies to free an H atom 0.48 eV too high (18%). Some of the measured barriers count from H₂ dissolved in the oxide, which could move that first error by 0.1 eV (6%) either way. Those are all in Si, SiGe, SiC or SiO₂, and no other material's, passivant's or step's energy was checked."}], "members": [{"member": "H that leaves", "note": "The step is Si–H–Si → Si–Si + H on a nearby anion, in a cell of charge +1. In r²SCAN another route's end, with the products placed otherwise, lies 0.13 eV under this one's, so the barrier from there is that much higher.", "HSE06": 1.87, "HISS": 2.12, "r²SCAN": 1.87}, {"member": "H₂", "note": "The step is Si–Si + H₂ → Si–H + H–Si.", "HSE06": 2.23, "HISS": 2.33, "r²SCAN": 2.2, "r²SCAN+rVV10": 2.21, "RPBE": 2.22}, {"member": "H₂O", "note": "The step is Si–Si + H₂O → Si–OH + H–Si. In HSE06 and r²SCAN the program warned that an end may lie above its minimum, which would make the barrier from it too low.", "HSE06": 1.49, "HISS": 1.64, "r²SCAN": 1.53, "r²SCAN+rVV10": 1.54, "RPBE": 1.42}], "agreement": {"margin": 0.05, "all methods": {"on_each_member's_sign": {"agree": 3, "disagree": 0}, "on_each_pair's_order": {"agree": 3, "disagree": 0}}, "HISS against HSE06": {"on_each_member's_sign": {"agree": 3, "disagree": 0}, "on_each_pair's_order": {"agree": 3, "disagree": 0}, "mean_difference": 0.167, "mean_absolute_difference_as_percent_of_the_mean_size": 8.9, "mean_absolute_difference_in_changes_between_members_as_percent_of_their_mean_size": 20.3}, "r²SCAN against HSE06": {"on_each_member's_sign": {"agree": 3, "disagree": 0}, "on_each_pair's_order": {"agree": 3, "disagree": 0}, "mean_difference": 0.00333, "mean_absolute_difference_as_percent_of_the_mean_size": 1.3, "mean_absolute_difference_in_changes_between_members_as_percent_of_their_mean_size": 9.5}, "r²SCAN+rVV10 against HSE06": {"on_each_member's_sign": {"agree": 2, "disagree": 0}, "on_each_pair's_order": {"agree": 1, "disagree": 0}, "mean_difference": 0.015, "mean_absolute_difference_as_percent_of_the_mean_size": 1.9, "mean_absolute_difference_in_changes_between_members_as_percent_of_their_mean_size": 9.5}, "RPBE against HSE06": {"on_each_member's_sign": {"agree": 2, "disagree": 0}, "on_each_pair's_order": {"agree": 1, "disagree": 0}, "mean_difference": -0.04, "mean_absolute_difference_as_percent_of_the_mean_size": 2.2, "mean_absolute_difference_in_changes_between_members_as_percent_of_their_mean_size": 8.1}}}, {"quantity": "the reverse barrier, in eV", "methods_and_checks": [{"for": ["H that leaves"], "about": "Plane-wave PAW DFT, with waves that fade out about a cutoff of 510 eV and end at 561, the one k-point (¼, ¼, ¼) and 0.01 eV of Gaussian smearing. A learned potential proposed each route, and r²SCAN and HSE06 each relaxed its ends and its elastic band, unless a member's note says otherwise. The other hybrids are single points on HSE06's path, and the other functionals on r²SCAN's. Each member has its own lowest route, so the partner atoms can differ, as well as what the series changes. A route has a start and an end. Each is this route's own local minimum, with the reactants or the products side by side, and their lowest form can lie well under it. Against 10 measured activation energies of H₂'s reaction with dangling bonds and of the H's loss, with zero-point terms, HSE06 was 0.35 eV off on average (16% of their size). That missed our marks, but beat predicting no change between like cases. The others' mean misses were: HISS 0.36 eV (17%), r²SCAN 0.39 eV (18%). At the Si and Ge of a channel, its barriers counted from H₂ in the gas were on average 0.33 eV too low (21%), and its energies to free an H atom 0.48 eV too high (18%). Some of the measured barriers count from H₂ dissolved in the oxide, which could move that first error by 0.1 eV (6%) either way. Those are all in Si, SiGe, SiC or SiO₂, and no other material's, passivant's or step's energy was checked."}, {"for": ["H₂", "H₂O"], "about": "Plane-wave PAW DFT, with waves that fade out about a cutoff of 510 eV and end at 561, the one k-point (¼, ¼, ¼) and 0.01 eV of Gaussian smearing. A learned potential proposed each route, and r²SCAN and HSE06 each relaxed its ends and its elastic band, unless a member's note says otherwise. The other hybrids are single points on HSE06's path, and the other functionals on r²SCAN's. Each member has its own lowest route, so the partner atoms can differ, as well as what the series changes. A route has a start and an end. Each is this route's own local minimum, with the reactants or the products side by side, and their lowest form can lie well under it. A site alone was relaxed once from the clean stack's structure, with no search for lower forms. Against 10 measured activation energies of H₂'s reaction with dangling bonds and of the H's loss, with zero-point terms, HSE06 was 0.35 eV off on average (16% of their size). That missed our marks, but beat predicting no change between like cases. The others' mean misses were: HISS 0.36 eV (17%), r²SCAN 0.39 eV (18%). At the Si and Ge of a channel, its barriers counted from H₂ in the gas were on average 0.33 eV too low (21%), and its energies to free an H atom 0.48 eV too high (18%). Some of the measured barriers count from H₂ dissolved in the oxide, which could move that first error by 0.1 eV (6%) either way. Those are all in Si, SiGe, SiC or SiO₂, and no other material's, passivant's or step's energy was checked."}], "members": [{"member": "H that leaves", "note": "The step is Si–H–Si → Si–Si + H on a nearby anion, in a cell of charge +1. In r²SCAN another route's end, with the products placed otherwise, lies 0.13 eV under this one's, so the barrier from there is that much higher.", "HSE06": 1.61, "HISS": 1.77, "r²SCAN": 1.48}, {"member": "H₂", "note": "The step is Si–Si + H₂ → Si–H + H–Si.", "HSE06": 2.51, "HISS": 2.69, "r²SCAN": 2.42, "r²SCAN+rVV10": 2.41, "RPBE": 2.33}, {"member": "H₂O", "note": "The step is Si–Si + H₂O → Si–OH + H–Si. In HSE06 and r²SCAN the program warned that an end may lie above its minimum, which would make the barrier from it too low.", "HSE06": 2.01, "HISS": 2.27, "r²SCAN": 2.04, "r²SCAN+rVV10": 2.02, "RPBE": 1.76}], "agreement": {"margin": 0.05, "all methods": {"on_each_member's_sign": {"agree": 3, "disagree": 0}, "on_each_pair's_order": {"agree": 3, "disagree": 0}}, "HISS against HSE06": {"on_each_member's_sign": {"agree": 3, "disagree": 0}, "on_each_pair's_order": {"agree": 3, "disagree": 0}, "mean_difference": 0.2, "mean_absolute_difference_as_percent_of_the_mean_size": 9.8, "mean_absolute_difference_in_changes_between_members_as_percent_of_their_mean_size": 11.1}, "r²SCAN against HSE06": {"on_each_member's_sign": {"agree": 3, "disagree": 0}, "on_each_pair's_order": {"agree": 3, "disagree": 0}, "mean_difference": -0.0633, "mean_absolute_difference_as_percent_of_the_mean_size": 4.1, "mean_absolute_difference_in_changes_between_members_as_percent_of_their_mean_size": 17.8}, "r²SCAN+rVV10 against HSE06": {"on_each_member's_sign": {"agree": 2, "disagree": 0}, "on_each_pair's_order": {"agree": 1, "disagree": 0}, "mean_difference": -0.045, "mean_absolute_difference_as_percent_of_the_mean_size": 2.4, "mean_absolute_difference_in_changes_between_members_as_percent_of_their_mean_size": 22.0}, "RPBE against HSE06": {"on_each_member's_sign": {"agree": 2, "disagree": 0}, "on_each_pair's_order": {"agree": 1, "disagree": 0}, "mean_difference": -0.215, "mean_absolute_difference_as_percent_of_the_mean_size": 9.5, "mean_absolute_difference_in_changes_between_members_as_percent_of_their_mean_size": 14.0}}}, {"quantity": "the reaction energy, in eV", "methods_and_checks": [{"for": ["H that leaves"], "about": "Plane-wave PAW DFT, with waves that fade out about a cutoff of 510 eV and end at 561, the one k-point (¼, ¼, ¼) and 0.01 eV of Gaussian smearing. A learned potential proposed each route, and r²SCAN and HSE06 each relaxed its ends and its elastic band, unless a member's note says otherwise. The other hybrids are single points on HSE06's path, and the other functionals on r²SCAN's. Each member has its own lowest route, so the partner atoms can differ, as well as what the series changes. A route has a start and an end. Each is this route's own local minimum, with the reactants or the products side by side, and their lowest form can lie well under it. Against 10 measured activation energies of H₂'s reaction with dangling bonds and of the H's loss, with zero-point terms, HSE06 was 0.35 eV off on average (16% of their size). That missed our marks, but beat predicting no change between like cases. The others' mean misses were: HISS 0.36 eV (17%), r²SCAN 0.39 eV (18%). At the Si and Ge of a channel, its barriers counted from H₂ in the gas were on average 0.33 eV too low (21%), and its energies to free an H atom 0.48 eV too high (18%). Some of the measured barriers count from H₂ dissolved in the oxide, which could move that first error by 0.1 eV (6%) either way. Those are all in Si, SiGe, SiC or SiO₂, and no other material's, passivant's or step's energy was checked."}, {"for": ["H₂", "H₂O"], "about": "Plane-wave PAW DFT, with waves that fade out about a cutoff of 510 eV and end at 561, the one k-point (¼, ¼, ¼) and 0.01 eV of Gaussian smearing. A learned potential proposed each route, and r²SCAN and HSE06 each relaxed its ends and its elastic band, unless a member's note says otherwise. The other hybrids are single points on HSE06's path, and the other functionals on r²SCAN's. Each member has its own lowest route, so the partner atoms can differ, as well as what the series changes. A route has a start and an end. Each is this route's own local minimum, with the reactants or the products side by side, and their lowest form can lie well under it. A site alone was relaxed once from the clean stack's structure, with no search for lower forms. Against 10 measured activation energies of H₂'s reaction with dangling bonds and of the H's loss, with zero-point terms, HSE06 was 0.35 eV off on average (16% of their size). That missed our marks, but beat predicting no change between like cases. The others' mean misses were: HISS 0.36 eV (17%), r²SCAN 0.39 eV (18%). At the Si and Ge of a channel, its barriers counted from H₂ in the gas were on average 0.33 eV too low (21%), and its energies to free an H atom 0.48 eV too high (18%). Some of the measured barriers count from H₂ dissolved in the oxide, which could move that first error by 0.1 eV (6%) either way. Those are all in Si, SiGe, SiC or SiO₂, and no other material's, passivant's or step's energy was checked."}], "members": [{"member": "H that leaves", "note": "The step is Si–H–Si → Si–Si + H on a nearby anion, in a cell of charge +1. In r²SCAN another route's end, with the products placed otherwise, lies 0.13 eV under this one's, so the barrier from there is that much higher.", "HSE06": 0.27, "HISS": 0.35, "r²SCAN": 0.39}, {"member": "H₂", "note": "The step is Si–Si + H₂ → Si–H + H–Si.", "HSE06": -0.28, "HISS": -0.36, "r²SCAN": -0.22, "r²SCAN+rVV10": -0.19, "RPBE": -0.11}, {"member": "H₂O", "note": "The step is Si–Si + H₂O → Si–OH + H–Si. In HSE06 and r²SCAN the program warned that an end may lie above its minimum, which would make the barrier from it too low.", "HSE06": -0.51, "HISS": -0.63, "r²SCAN": -0.51, "r²SCAN+rVV10": -0.48, "RPBE": -0.34}], "agreement": {"margin": 0.05, "all methods": {"on_each_member's_sign": {"agree": 3, "disagree": 0}, "on_each_pair's_order": {"agree": 3, "disagree": 0}}, "HISS against HSE06": {"on_each_member's_sign": {"agree": 3, "disagree": 0}, "on_each_pair's_order": {"agree": 3, "disagree": 0}, "mean_difference": -0.04, "mean_absolute_difference_as_percent_of_the_mean_size": 26.4, "mean_absolute_difference_in_changes_between_members_as_percent_of_their_mean_size": 25.6}, "r²SCAN against HSE06": {"on_each_member's_sign": {"agree": 3, "disagree": 0}, "on_each_pair's_order": {"agree": 3, "disagree": 0}, "mean_difference": 0.06, "mean_absolute_difference_as_percent_of_the_mean_size": 17.0, "mean_absolute_difference_in_changes_between_members_as_percent_of_their_mean_size": 15.4}, "r²SCAN+rVV10 against HSE06": {"on_each_member's_sign": {"agree": 2, "disagree": 0}, "on_each_pair's_order": {"agree": 1, "disagree": 0}, "mean_difference": 0.06, "mean_absolute_difference_as_percent_of_the_mean_size": 15.2, "mean_absolute_difference_in_changes_between_members_as_percent_of_their_mean_size": 26.1}, "RPBE against HSE06": {"on_each_member's_sign": {"agree": 2, "disagree": 0}, "on_each_pair's_order": {"agree": 1, "disagree": 0}, "mean_difference": 0.17, "mean_absolute_difference_as_percent_of_the_mean_size": 43.0, "mean_absolute_difference_in_changes_between_members_as_percent_of_their_mean_size": 0.0}}}, {"quantity": "the top's height over the separated reactants, with the site neutral, any molecule in the gas and any carrier at the band edge of Si₀.₇₅Ge₀.₂₅, in eV", "methods_and_checks": ["Plane-wave PAW DFT, with waves that fade out about a cutoff of 510 eV and end at 561, the one k-point (¼, ¼, ¼) and 0.01 eV of Gaussian smearing. A learned potential proposed each route, and r²SCAN and HSE06 each relaxed its ends and its elastic band, unless a member's note says otherwise. The other hybrids are single points on HSE06's path, and the other functionals on r²SCAN's. Each member has its own lowest route, so the partner atoms can differ, as well as what the series changes. A route has a start and an end. Each is this route's own local minimum, with the reactants or the products side by side, and their lowest form can lie well under it. A site alone was relaxed once from the clean stack's structure, with no search for lower forms. Against 10 measured activation energies of H₂'s reaction with dangling bonds and of the H's loss, with zero-point terms, HSE06 was 0.35 eV off on average (16% of their size). That missed our marks, but beat predicting no change between like cases. The others' mean misses were: HISS 0.36 eV (17%), r²SCAN 0.39 eV (18%). At the Si and Ge of a channel, its barriers counted from H₂ in the gas were on average 0.33 eV too low (21%), and its energies to free an H atom 0.48 eV too high (18%). Some of the measured barriers count from H₂ dissolved in the oxide, which could move that first error by 0.1 eV (6%) either way. Those are all in Si, SiGe, SiC or SiO₂, and no other material's, passivant's or step's energy was checked."], "members": [{"member": "H₂", "note": "The step is Si–Si + H₂ → Si–H + H–Si.", "HSE06": 2.36, "HISS": 2.42, "r²SCAN": 2.24, "r²SCAN+rVV10": 2.15, "RPBE": 2.57}, {"member": "H₂O", "note": "The step is Si–Si + H₂O → Si–OH + H–Si. In HSE06 and r²SCAN the program warned that an end may lie above its minimum, which would make the barrier from it too low.", "HSE06": 1.64, "HISS": 1.74, "r²SCAN": 1.41, "r²SCAN+rVV10": 1.21, "RPBE": 1.95}], "agreement": {"margin": 0.05, "all methods": {"on_each_member's_sign": {"agree": 2, "disagree": 0}, "on_each_pair's_order": {"agree": 1, "disagree": 0}}, "HISS against HSE06": {"on_each_member's_sign": {"agree": 2, "disagree": 0}, "on_each_pair's_order": {"agree": 1, "disagree": 0}, "mean_difference": 0.08, "mean_absolute_difference_as_percent_of_the_mean_size": 4.0, "mean_absolute_difference_in_changes_between_members_as_percent_of_their_mean_size": 5.6}, "r²SCAN against HSE06": {"on_each_member's_sign": {"agree": 2, "disagree": 0}, "on_each_pair's_order": {"agree": 1, "disagree": 0}, "mean_difference": -0.175, "mean_absolute_difference_as_percent_of_the_mean_size": 8.7, "mean_absolute_difference_in_changes_between_members_as_percent_of_their_mean_size": 15.3}, "r²SCAN+rVV10 against HSE06": {"on_each_member's_sign": {"agree": 2, "disagree": 0}, "on_each_pair's_order": {"agree": 1, "disagree": 0}, "mean_difference": -0.32, "mean_absolute_difference_as_percent_of_the_mean_size": 16.0, "mean_absolute_difference_in_changes_between_members_as_percent_of_their_mean_size": 30.6}, "RPBE against HSE06": {"on_each_member's_sign": {"agree": 2, "disagree": 0}, "on_each_pair's_order": {"agree": 1, "disagree": 0}, "mean_difference": 0.26, "mean_absolute_difference_as_percent_of_the_mean_size": 13.0, "mean_absolute_difference_in_changes_between_members_as_percent_of_their_mean_size": 13.9}}}]}